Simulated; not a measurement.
{"formula": "La4PdSi3", "space_group": "Pmm2", "property": "plasma frequency and Fermi velocity", "method": {"name": "r²SCAN", "program": "The DFT code and BoltzTraP2 26.3.1", "known_error": "In our tests on 28 metals, its plasma frequencies missed the measured ones by 13% in the median and were mostly too high, most of all in the magnets Fe and FeSn, at 1.7 and 2.6 times the measured."}, "notes": ["BoltzTraP2 interpolated the bands from 448 irreducible k-points. The sums over the Fermi surface are at 300 K, without spin–orbit coupling. The plasma frequency is Drude's, unscreened. All electrons are taken to have one mean free path λ, which isn't calculated. Correlations that make electrons heavier are left out.", "These are the figures of the magnetic order that is given, and can change much with that order."], "caution": "The crystal's structure or ground state is in some doubt; see the notes after the results.", "structure": {"cell": {"a": 4.117, "b": 4.446, "c": 11.428}, "sites": [["La", "1a", 0, 0, 0], ["La", "1b", 0, 0.5, 0.497], ["La", "1c", 0.5, 0, 0.284], ["La", "1d", 0.5, 0.5, 0.7764], ["Pd", "1a", 0, 0, 0.708], ["Si", "1b", 0, 0.5, 0.205], ["Si", "1c", 0.5, 0, 0.5726], ["Si", "1d", 0.5, 0.5, 0.0771]], "relaxed_in": "r²SCAN", "starting_structure": "a calculated one from the Alexandria database"}, "values": {"plasma_frequency_eV": 2.19, "rms_fermi_velocity_1e5_m_per_s": 2.8, "resistivity_times_mean_free_path_1e-16_ohm_m2": 31.1, "lowest_plasma_frequency_eV": 1.38, "highest_plasma_frequency_eV": 2.98, "resistivity_times_mean_free_path_along_best_axis_1e-16_ohm_m2": 18.4, "resistivity_times_mean_free_path_along_worst_axis_1e-16_ohm_m2": 63.4, "spin_polarisation_of_current_percent": 25}, "ground_state": {"method": "r²SCAN", "program": "dft", "energy_above_hull_meV_per_atom": 53, "magnetic_order": "ferrimagnetic", "kind_of_order_is_decided_in_this_method": false}, "notes_on_the_results": {"notes": ["The plasma frequency is 2.98 eV along a, 1.90 along b and 1.38 along c, with a root mean square of 2.19.", "The resistivity times λ is 18.4 × 10⁻¹⁶ Ω m² along a, 38.0 along b and 63.4 along c, with a harmonic mean of 31.1.", "The mean plasma frequency is 1.74 eV for the majority spin and 1.34 eV for the minority spin, which add in squares. In these sums the two spins have 0.42 and 0.20 states per eV and atom, with root-mean-square velocities of 2.69 and 3.01 × 10⁵ m/s. With one relaxation time, the current's spin polarisation is 25%, in favour of the majority spin.", "The remaining notes are on the crystal's structure and ground state.", "The magnetic order is undecided, since the lowest states are too close to rank with confidence. DFT often gives a metal weak moments that the real one lacks, so this one's may not be real."]}, "run_times": {"this_property": ["r²SCAN single point with band energies, 5 runs (8 atoms, 504 k-points, spin-polarised): from 37 s (bands at 180 k-points) to 59 s (bands at 448 k-points) on 16 vCPUs (AMD EPYC), summing to 4.2 min.", "BoltzTraP2, band interpolation and Boltzmann transport, 3 runs (8 atoms): from 4 s (12 bands, 72 irreducible k-points) to 7 s (13 bands, 448 irreducible k-points) on 4 vCPUs (AMD EPYC), summing to 16 s.", "Together these used 68 vCPU-minutes."]}}